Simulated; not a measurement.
{"formula": "Sc3As2", "space_group": "P4/m", "property": "Bader charges", "method": {"name": "r²SCAN, with Bader's analysis of the density", "program": "our DFT code", "known_error": "In our tests on over 100 crystals, our DFT code's and VASP's mean charges of an element differed by 0.01 e in the median, and by about 0.3 e at most, in perchlorates, where our DFT code's match a calculation with all the electrons."}, "notes": ["Sites are numbered by element in the order of the structure's list, and are given only where an element's atoms differ by 0.05 e or more.", "A Bader charge is not an oxidation state: in a salt it's usually smaller, and in an alloy it also counts how the atoms share the space.", "Our own script averages the atoms' charges, and gives any maximum of the density on a bond between two like atoms of a non-metal or metalloid to those atoms.", "Electrons between the atoms, as in an electride, count as an atom's unless the density has a maximum there.", "The remaining notes are on the crystal's structure and ground state.", "A real form can lie above another if it is made at high pressure or temperature. DFT can also misrank two forms, as r²SCAN puts rutile above anatase, and hcp Co above bcc."], "caution": "The crystal's structure or ground state is in some doubt; see the notes after the results.", "values": {"mean_charges_e": {"Sc": 1.36, "As": -2.04}, "charges_of_unlike_sites_e": {"Sc1": 1.01, "Sc2": 1.08, "Sc3": 1.53, "Sc4": 1.32, "Sc5": 1.47}, "mean_basin_volumes_Å3": {"Sc": 13.1, "As": 32.0}}, "structure": {"cell": {"a": 10.345, "c": 3.866}, "sites": [["Sc", "1a", 0, 0, 0], ["Sc", "1d", 0.5, 0.5, 0.5], ["Sc", "2e", 0, 0.5, 0], ["Sc", "4j", 0.3071, 0.3649, 0], ["Sc", "4k", 0.1046, 0.7825, 0.5], ["As", "4j", 0.081, 0.246, 0], ["As", "4k", 0.2239, 0.5496, 0.5]], "relaxed_in": "r²SCAN", "starting_structure": "a calculated one from the Materials Project"}, "ground_state": {"method": "r²SCAN", "program": "our DFT code", "energy_above_hull_meV_per_atom": 45, "magnetic_order": "ferromagnetic"}, "notes_on_the_results": {"notes": ["The remaining notes are on the crystal's structure and ground state.", "The crystal lies 45 meV per atom above another structure of this formula, one from the Materials Project in space group Pnma.", "DFT often gives a metal weak moments that the real one lacks, so this one's may not be real."]}, "run_times": {"this_property": ["Our DFT code, r²SCAN single point with Bader charges (20 atoms, 224 k-points, spin-polarised): 98 s on 16 vCPUs (AMD EPYC)."]}}